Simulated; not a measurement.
{"formula": "Ra2TeSe", "space_group": "R-3m", "property": "relaxed structure and formation energy", "method": {"name": "r²SCAN+rVV10", "program": "dft", "known_error": "On compounds with a large volume per atom in our tests, it missed measured formation enthalpies by 0.06 eV per atom and volumes by 1.7% on average."}, "notes": ["A learned potential took the relaxation's first steps, and DFT finished it. No distortion of lower symmetry was looked for, except any that an order of spins or orbitals brings, so the crystal may be unstable against one.", "The values with spin–orbit coupling rest on a further run, with no atom moved. All the others leave it out.", "The hull is built from a list of measured and predicted phases of these elements, in the same method. Most of those were relaxed by a learned potential and then loosely by DFT, which in a few left the potential's cell as it was.", "The formation energy is relative to bcc Ra, trigonal Te and trigonal Se.", "Our list of phases has no other structure of this formula, so none was compared.", "Nearly all the compounds of Ra from which the hull is built are copies of like elements' compounds, so a missing competing phase is likelier than usual.", "Radium has no stable isotope, so this crystal is radioactive.", "The gap in r²SCAN+rVV10 is typically 20 to 30% too narrow, by our tests.", "With spin–orbit coupling a gap in r²SCAN+rVV10 is usually too narrow, so it needn't be nearer the real one than the gap without."], "values": {"formation_energy_eV_per_atom": -2.111, "energy_above_hull_meV_per_atom": 11, "cohesive_energy_eV_per_atom": 4.25, "band_gap_eV": 2.21, "gap_is_direct": false, "least_direct_gap_eV": 2.4, "density_g_per_cm3": 6.36, "volume_Å3_per_atom": 43.0, "magnetic_order": "none", "formation_energy_with_spin_orbit_eV_per_atom": -2.109, "band_gap_with_spin_orbit_eV": 1.96, "least_direct_gap_with_spin_orbit_eV": 2.13, "dimensions_of_bonding": 3, "is_polar": false, "nearest_neighbours_Å": {"Ra–Se": 3.44, "Ra–Te": 3.57}, "neighbours": {"Ra": "3 Se at 3.44 Å and 3 Te at 3.57 Å [RaSe₃Te₃ octahedron]", "Te": "6 Ra at 3.57 Å", "Se": "6 Ra at 3.44 Å"}, "lowest_mixture_of_other_formulas": [{"formula": "RaSe", "space_group": "Fm-3m", "share_of_atoms": 0.5, "formation_energy_eV_per_atom": -2.251, "structure_is_by_analogy": true}, {"formula": "RaTe", "space_group": "Fm-3m", "share_of_atoms": 0.5, "formation_energy_eV_per_atom": -1.994, "structure_is_by_analogy": true}], "energy_above_that_mixture_meV_per_atom": 11}, "structure": {"cell": {"a": 4.95, "c": 24.321}, "sites": [["Ra", "6c", 0, 0, 0.2451], ["Te", "3a", 0, 0, 0], ["Se", "3b", 0, 0, 0.5]], "relaxed_in": "r²SCAN+rVV10", "before_relaxation": {"source": "a guess, made by putting other elements into another crystal's structure, with its cell estimated from like compounds, by learned potentials and a fit to DFT's volumes", "space_group": "R-3m", "cell": {"a": 4.99, "c": 24.472}, "sites": [["Ra", "6c", 0, 0, 0.2461], ["Te", "3a", 0, 0, 0], ["Se", "3b", 0, 0, 0.5]]}}, "notes_on_the_results": {"notes": ["Through its 3 Te and 3 Se, Ra shares edges with 12 Ra, and corners with 6 Ra (Ra–Se/Te–Ra 180°).", "The relaxed crystal is itself among the listed phases, one built by analogy with a form of Ba₂TeSe.", "No moments survive from a start with parallel spins.", "The band gap is indirect, from Γ to the zone-boundary point k = (0, 0.5, 1). The least direct gap lies at the zone-boundary point k = (0, 0.5, 1). Here k is in the reciprocal axes of the conventional cell."]}, "run_times": {"relaxation_and_ground_state": ["The learned potential PET-MAD, first guess at the structure, which DFT may not use (4 atoms): 17 s on 4 vCPUs (AMD EPYC).", "r²SCAN+rVV10 single point, 2 runs (4 atoms): 17 s (32 k-points) and 44 s (64 k-points, spin-polarised) on 4 vCPUs (Intel Xeon).", "r²SCAN+rVV10 relaxation, 2 runs (4 atoms): 61 s (256 k-points, 3 steps) and 84 s (64 k-points, 9 steps) on 4 vCPUs (Intel Xeon).", "r²SCAN+rVV10 single point with band energies, 2 runs (4 atoms, 64 k-points): 14 s (bands at 22 k-points) and 19 s (bands at 56 k-points) on 4 vCPUs (Intel Xeon).", "r²SCAN+rVV10+SOC single point with band energies (4 atoms, 32 k-points, bands at 8 k-points): 57 s on 4 vCPUs (Intel Xeon).", "r²SCAN+rVV10+SOC single point with band energies (4 atoms, 32 k-points, with a search for the band edges over many further k-points): 68 s on 16 vCPUs (Intel Xeon).", "Together these used 39 vCPU-minutes."]}}